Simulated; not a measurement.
{"formula": "Ag2SnF6", "space_group": "P2_1/c", "property": "elastic stiffness", "method": {"name": "r²SCAN, from the stresses under strains of about 1% with the atoms relaxed, at 0 K", "program": "dft", "known_error": "In our tests of r²SCAN on semiconductors and insulators without moments, the bulk modulus was typically 6% from the measured one (167 crystals), and the shear modulus 4%, mostly too high (57)."}, "notes": ["The constants are the independent ones, in Voigt's notation, with x along a and y in the plane of a and b.", "The first three moduli are a polycrystal's, as Hill's means of Reuss's and Voigt's bounds, and they give the sound speeds and the Debye temperature. The hydrostatic bulk modulus is a single crystal's, in the limit of zero pressure. The minimum conductivity is Cahill's estimate of what vibrations alone would carry in the same solid fully disordered, at high temperature, and isn't the crystal's.", "An elastically stable crystal can still have unstable vibrations.", "The values leave out spin–orbit coupling.", "The remaining notes are on the crystal's structure and ground state.", "r²SCAN puts Cu's and Ag's filled d levels too high, so such a compound's gap is typically 1 to 2 eV too narrow, and can close."], "values": {"bulk_modulus_GPa": 18.7, "shear_modulus_GPa": 5.6, "young_modulus_GPa": 15.2, "poisson_ratio": 0.36, "elastically_stable": true, "elastic_constants_GPa": {"C11": 28.3, "C12": 20.2, "C13": 14.8, "C22": 26.0, "C23": 16.7, "C33": 20.8, "C44": 8.0, "C55": 7.9, "C66": 6.7, "C15": 4.8, "C25": 3.3, "C35": 2.2, "C46": 0.2}, "density_g_per_cm3": 5.0, "hydrostatic_bulk_modulus_GPa": 17.6, "bulk_modulus_bounds_GPa": [17.6, 19.8], "shear_modulus_bounds_GPa": [5.1, 6.1], "universal_anisotropy_index": 1.1, "bulk_over_shear_modulus": 3.36, "young_moduli_along_x_y_z_GPa": [11.6, 8.7, 9.8], "linear_compressibilities_along_x_y_z_per_TPa": [16.9, 7.19, 32.6], "longitudinal_sound_speed_km_per_s": 2.29, "transverse_sound_speed_km_per_s": 1.06, "mean_sound_speed_km_per_s": 1.19, "debye_temperature_K": 139, "minimum_lattice_thermal_conductivity_W_per_m_K": 0.38}, "structure": {"cell": {"a": 5.935, "b": 5.987, "c": 9.615, "beta": 119.24}, "sites": [["Ag", "4e", 0.3228, 0.0716, 0.7737], ["Sn", "2a", 0, 0, 0], ["F", "4e", 0.0396, 0.0976, 0.2067], ["F", "4e", 0.2439, 0.7498, 0.6053], ["F", "4e", 0.3043, 0.1837, 0.0414]], "relaxed_in": "r²SCAN", "starting_structure": "a calculated one from the Alexandria database"}, "ground_state": {"method": "r²SCAN", "program": "dft", "energy_above_hull_meV_per_atom": 23, "magnetic_order": "none"}, "notes_on_the_results": {"notes": ["The remaining notes are on the crystal's structure and ground state.", "The crystal lies 23 meV per atom above another structure of this formula, one from our own calculations in space group C2/m."]}, "run_times": {"this_property": ["r²SCAN relaxation in a fixed cell for the elastic constants, 9 runs (18 atoms, 60 k-points): from 10 s (1 step) to 26 s (4 steps) on 16 vCPUs, summing to 2.7 min."]}}